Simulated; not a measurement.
{"formula": "Ba2CuAsO", "space_group": "P2_1/m", "property": "refractive index and optical absorption", "method": {"name": "r²SCAN+rVV10 by independent particles, moved to HSE06's gap, without excitons, local fields, phonons or spin–orbit coupling", "program": "dft", "known_error": "In our tests on 54 crystals with direct gaps over 1.2 eV, it missed the refractive index measured below the gap by 3% on average, while Abbe numbers were about a quarter too high, and absorption near the edge was often only half the measured."}, "notes": ["The onsets share the error of HSE06's gap. In our tests on 80 compounds of Cu or Ag, HSE06 missed the measured gap by 0.35 eV on average, and was usually too narrow.", "The remaining notes are on the crystal's structure and ground state.", "r²SCAN binds monovalent Cu in oxides too weakly against divalent Cu and the metal, by about 0.1 eV for each Cu atom in our test against measurement. So it makes Cu₂O unstable against CuO and Cu, though the real one is stable.", "r²SCAN+rVV10 puts Cu's and Ag's filled d levels too high, so such a compound's gap is typically 0.6 to 1.1 eV too narrow, and can close."], "caution": "Some of these results are doubtful; see the notes after them.", "structure": {"cell": {"a": 6.924, "b": 4.188, "c": 8.777, "beta": 108.09}, "sites": [["Ba", "2e", 0.2025, 0.25, 0.3844], ["Ba", "2e", 0.2222, 0.25, 0.9682], ["Cu", "2e", 0.5271, 0.25, 0.7507], ["As", "2e", 0.6591, 0.25, 0.2978], ["O", "2e", 0.8324, 0.25, 0.8355]], "relaxed_in": "r²SCAN+rVV10", "starting_structure": "a calculated one from the Alexandria database"}, "values": {"refractive_index_at_long_wavelengths": 2.77, "electronic_permittivity": 7.66, "refractive_index_at_589_nm": 3.45, "refractive_index_at_589_nm_by_polarisation": {"at 32° from c": 3.23, "at 14° from a": 3.25, "along b": 3.83}, "birefringence_at_long_wavelengths": 0.442, "birefringence_at_589_nm": 0.601, "abbe_number": null, "onset_of_direct_absorption_at_1_per_μm_eV": 1.28, "onset_above_band_gap_eV": 0.08, "onset_of_direct_absorption_at_10_per_μm_eV": 2.16, "direct_absorption_at_589_nm_per_μm": 5.3, "efficiency_of_an_ideal_solar_cell_0.5_μm_thick_by_direct_absorption_percent": 30.4}, "ground_state": {"method": "r²SCAN+rVV10", "program": "dft", "energy_above_hull_meV_per_atom": 62, "magnetic_order": "none"}, "notes_on_the_results": {"notes": ["Every transition is moved up by 0.52 eV, which makes the least direct gap 1.20 eV, as in HSE06. That is also its band gap.", "The transition across r²SCAN+rVV10's least direct gap, at Γ, is forbidden or nearly so: its Kane energy 2|p|²/m is under 0.01 eV. The first transition at that point whose mean Kane energy is 1 eV or more lies 0.21 eV higher.", "Some polarisation reaches 1 per μm at 1.22 eV, and at 1.99 eV all of them do, a spread of 0.77 eV. The first polarisation lies along b and the last at 35° from a, 90° apart.", "Up to 8 eV, the mean ε₂, smoothed by 0.1 eV, has peaks of 2.4 at 1.6 eV, 7.1 at 3.6 eV and 6.5 at 6.3 eV.", "Light of 589 nm lies above the direct gap, so the index there is the real part of a complex one, which we haven't tested and which can change fast with the wavelength. The mean index rises by 0.0898 from 656 to 486 nm, for an Abbe number of 27.4, which doesn't count, since the crystal absorbs at or near those wavelengths.", "Sunlight (AM1.5G) offers 40.1 mA/cm² above the band gap of 1.20 eV, of which a film 500 nm thick on a mirror, with no reflection at its front, absorbs 36.6. With only the radiative loss of a perfect absorber with that gap, a film's efficiency would be 30.4%."]}, "run_times": {"this_property": ["HSE06 single point with band energies (10 atoms, 72 k-points, bands at 5 k-points): 25 s on 16 vCPUs (AMD EPYC).", "r²SCAN+rVV10 single point with independent-particle optics (10 atoms, 140 k-points, 70-point k-mesh for the optics, 125 bands, k·p interpolation between the k-points): 74 s on 4 vCPUs (AMD EPYC).", "r²SCAN+rVV10 single point with independent-particle optics (10 atoms, 140 k-points, 1 k-point for the optics, 36 empty bands): 36 s on 4 vCPUs (AMD EPYC).", "Together these used 14 vCPU-minutes."]}}